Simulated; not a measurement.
{"formula": "Ag3ZnF7", "space_group": "Cm", "property": "phonon spectrum", "method": {"name": "harmonic phonons by finite displacements in r²SCAN", "program": "Our DFT code for the forces and phonopy 4.13 for the interpolation, with our own scripts for the force constants and sums", "known_error": "In our tests of r²SCAN, 11 of 136 crystals with a measured structure had an imaginary mode, and in 7 crystals whose lowest mode was at 20i to 73i cm⁻¹, VASP's lay within 9 cm⁻¹ of it."}, "notes": ["The force constants are from frozen waves at 6 distinct wavevectors, on a superlattice that is at least 10 Å across.", "The LO–TO splitting is from Born charges and ε∞ found by perturbation theory in our DFT code with PBEsol+U, on the crystal as relaxed in PBEsol+U, with a U of 5 eV on Ag, so the longitudinal modes and the highest frequency are less sure than the rest.", "The optical frequencies at Γ are without the shift of the longitudinal modes.", "The zone's boundary is listed only where a wave doubles the cell.", "The dispersion's lines are in the reciprocal axes of the conventional cell, and run from Γ up to the wave that doubles the primitive cell. A point with * is interpolated, which is least sure for the lowest branches, and can make a real mode imaginary. At ζ = 0 the longitudinal modes have their shift for that direction.", "A negative frequency is an imaginary one.", "Wavevectors q are in the reciprocal axes of the conventional cell.", "The remaining notes are on the crystal's structure and ground state.", "r²SCAN can choose the wrong magnetic order, or give one to a crystal that really has none."], "caution": "Some of these results are doubtful; see the notes after them.", "structure": {"cell": {"a": 7.563, "b": 7.767, "c": 5.572, "beta": 114.2}, "sites": [["Ag", "2a", 0, 0, 0], ["Ag", "4b", 0.0077, 0.2745, 0.5018], ["Zn", "2a", 0.5036, 0, 0.9999], ["F", "2a", 0.3341, 0, 0.1947], ["F", "2a", 0.6621, 0, 0.778], ["F", "2a", 0.9959, 0, 0.4585], ["F", "4b", 0.1429, 0.3019, 0.2446], ["F", "4b", 0.3713, 0.2045, 0.7591]], "relaxed_in": "r²SCAN", "starting_structure": "a calculated one from the Alexandria database"}, "values": {"has_imaginary_modes": true, "most_imaginary_frequency_cm-1": -44, "most_imaginary_at": "q = (1/2, 1/2, 1/2)", "highest_frequency_cm-1": 459, "optical_frequencies_at_gamma_cm-1": [50, 57, 59, 63, 88, 94, 108, 116, 124, 142, 154, 167, 184, 189, 198, 199, 229, 230, 246, 250, 279, 296, 317, 341, 351, 367, 391, 399, 410, 424], "highest_longitudinal_frequency_at_gamma_cm-1": 459, "frequencies_at_zone_boundary_cm-1": {"q = (1/2, 1/2, 1/2)": [-44, 37, 53, 61, 64, 70, 79, 91, 99, 116, 120, 126, 135, 149, 168, 171, 190, 203, 210, 216, 239, 242, 264, 292, 306, 321, 342, 345, 375, 390, 396, 418, 440], "q = (1/2, 1/2, 0)": [-33, 46, 50, 57, 71, 74, 80, 94, 97, 115, 119, 127, 142, 148, 164, 177, 196, 198, 212, 217, 235, 257, 261, 290, 309, 332, 340, 362, 365, 379, 408, 409, 416], "q = (1, 0, 1/2)": [-30, 34, 57, 58, 65, 75, 86, 92, 101, 108, 118, 125, 139, 142, 157, 167, 198, 211, 222, 235, 256, 266, 273, 282, 304, 320, 341, 358, 365, 381, 390, 405, 440], "q = (1, 0, 0)": [25, 39, 53, 60, 65, 70, 77, 81, 110, 124, 130, 139, 146, 151, 174, 181, 193, 204, 212, 222, 235, 241, 270, 275, 326, 329, 351, 354, 368, 390, 396, 404, 408], "q = (0, 0, 1/2)": [37, 44, 45, 51, 58, 75, 89, 96, 99, 108, 112, 120, 123, 135, 159, 166, 193, 204, 208, 209, 225, 249, 260, 280, 296, 329, 340, 375, 381, 397, 404, 405, 441]}, "dispersion_cm-1": {"(ζ, 0, 0)": {"ζ = 0": [0, 0, 0, 50, 59, 63, 64, 94, 96, 116, 118, 126, 142, 154, 172, 184, 189, 199, 200, 229, 235, 246, 254, 296, 304, 317, 341, 351, 390, 391, 399, 422, 424], "ζ = 1/2*": [34, 40, 52, 61, 65, 71, 77, 89, 96, 107, 119, 129, 146, 147, 165, 182, 189, 201, 202, 223, 241, 243, 277, 284, 313, 329, 343, 357, 364, 378, 399, 412, 421], "ζ = 1": [25, 39, 53, 60, 65, 70, 77, 81, 110, 124, 130, 139, 146, 151, 174, 181, 193, 204, 212, 222, 235, 241, 270, 275, 326, 329, 351, 354, 368, 390, 396, 404, 408]}, "(0, ζ, 0)": {"ζ = 0": [0, 0, 0, 51, 57, 59, 68, 88, 94, 108, 116, 124, 142, 155, 167, 189, 198, 198, 200, 229, 230, 250, 276, 279, 296, 341, 343, 353, 367, 398, 410, 424, 425], "ζ = 5/12*": [-29, 32, 36, 52, 59, 65, 92, 92, 105, 109, 117, 122, 141, 164, 174, 183, 188, 206, 211, 224, 227, 247, 262, 283, 312, 336, 344, 354, 367, 401, 403, 414, 420], "ζ = 1/2*": [-29, 39, 42, 49, 61, 65, 92, 102, 105, 111, 113, 124, 144, 167, 170, 181, 189, 206, 212, 223, 229, 245, 260, 283, 315, 334, 344, 354, 367, 400, 403, 411, 418], "ζ = 1": [25, 39, 53, 60, 65, 70, 77, 81, 110, 124, 130, 139, 146, 151, 174, 181, 193, 204, 212, 222, 235, 241, 270, 275, 326, 329, 351, 354, 368, 390, 396, 404, 408]}, "(0, 0, ζ)": {"ζ = 0": [0, 0, 0, 50, 58, 63, 71, 94, 107, 116, 117, 124, 142, 154, 168, 184, 190, 199, 199, 229, 246, 248, 268, 296, 301, 317, 342, 351, 391, 393, 399, 424, 432], "ζ = 1/4*": [28, 28, 44, 48, 62, 63, 85, 95, 102, 102, 114, 121, 141, 142, 163, 177, 188, 196, 208, 220, 238, 254, 265, 278, 296, 326, 341, 367, 389, 393, 402, 408, 440], "ζ = 1/2": [37, 44, 45, 51, 58, 75, 89, 96, 99, 108, 112, 120, 123, 135, 159, 166, 193, 204, 208, 209, 225, 249, 260, 280, 296, 329, 340, 375, 381, 397, 404, 405, 441]}}, "density_of_states": {"bin_width_cm-1": 25, "percent_of_modes": [1, 5, 10, 8, 8, 6, 6, 6, 7, 5, 5, 4, 3, 6, 5, 5, 5, 2, 0], "percent_imaginary": 2.0}, "mean_frequency_cm-1": null, "zero_point_energy_meV_per_atom": null, "vibrational_entropy_J_per_K_mol_atoms": null, "isochoric_heat_capacity_J_per_K_mol_atoms": null}, "ground_state": {"method": "r²SCAN", "program": "our DFT code", "energy_above_hull_meV_per_atom": 63, "magnetic_order": "antiferromagnetic"}, "notes_on_the_results": {"notes": ["There are imaginary modes at 3 of the 6 wavevectors that were calculated. The lowest calculated mode is 44i cm⁻¹ at q = (1/2, 1/2, 1/2). It has 54% of its kinetic energy on F and 43% on Ag. F moves furthest. So the crystal would distort at 0 K, unless zero-point motion prevents it. Heat can make such a structure stable, which harmonic phonons can't show.", "The sums over the modes don't count as values, since they need every mode to be real. With every imaginary mode, which is 2.0% of all, taken as a real one of the same size, the sums over the zone give a mean frequency of 205 cm⁻¹, a zero-point energy of 38.1 meV per atom, and at 298 K an entropy of 32.4 and a heat capacity of 22.5 J/(K·mol of atoms).", "The forces are those of its calculated antiferromagnetic order at 0 K.", "The remaining notes are on the crystal's structure and ground state.", "Started from a learned potential's guess instead, DFT relaxes the crystal into another form, with space group P-1 and 13.65 Å³ per atom, which is 5 meV per atom lower.", "Without a U, the gap in r²SCAN of a compound with moments on an open d shell can be several times too narrow."]}, "run_times": {"this_property": ["Our DFT code, r²SCAN single point, 162 runs (spin-polarised): from 25 s (11 atoms, 384 k-points) to 84 s (22 atoms, 192 k-points) on 16 vCPUs (AMD EPYC), summing to 2.4 h.", "Our DFT code, PBEsol+U single point, 4 runs (11 atoms, spin-polarised): from 9 s (36 k-points, light settings) to 17 s (60 k-points) on 4 vCPUs (AMD EPYC), summing to 53 s.", "Our DFT code, PBEsol+U single point (11 atoms, 245 k-points, spin-polarised): 25 s on 16 vCPUs (AMD EPYC).", "Our DFT code, PBEsol+U search for the lowest filling of the orbitals, 2 runs (11 atoms, 18 k-points, spin-polarised, light settings): 8 to 10 s each on 4 vCPUs (AMD EPYC).", "Our DFT code, PBEsol+U relaxation (11 atoms, 60 k-points, spin-polarised, 7 steps): 13 s on 16 vCPUs (AMD EPYC).", "Our DFT code, PBEsol+U single point with band energies, 2 runs (11 atoms, 245 k-points, spin-polarised): 23 s (bands at 81 k-points) and 33 s (bands at 217 k-points) on 16 vCPUs (AMD EPYC).", "Our DFT code, PBEsol+U DFPT permittivity and Born charges with their ground state (11 atoms, 144 k-points, further k-points of its own for the field's response, spin-polarised): 42 s on 16 vCPUs (AMD EPYC).", "phonopy, phonon spectrum and thermal properties from given force constants (11 atoms): 7 s on 4 vCPUs (Intel Xeon).", "phonopy, phonon density of states from given force constants (11 atoms): 4 s on 4 vCPUs (Intel Xeon).", "phonopy, phonon dispersion from given force constants (11 atoms): 1 s on 4 vCPUs (Intel Xeon).", "Together these used 40 vCPU-hours."]}}